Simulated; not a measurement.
{"formula": "La6ZnGa5", "space_group": "Immm", "property": "orbital make-up of the electronic states", "method": {"name": "r²SCAN, with Löwdin's projections of the states", "program": "our DFT code", "known_error": "In our tests on 61 crystals, our DFT code and VASP agreed within 0.05 eV on a centre and 1 point on a share nine times in ten, but another choice of orbitals often changes a share by 10 to 60% of itself, and typically moves a centre by 0.1 eV, or by 0.3 for an early metal's d and 0.7 for a metal's p."}, "notes": ["Our DFT code projects the states on free atoms' orbitals, made orthogonal by Löwdin's method, and our own script averages over energy, so counts and shares are approximate.", "A shell's centre is the mean energy of the middle 80% of its filled states, over all its element's atoms, and its marks are the means around their 10% and 90% points. Its count includes its share of the bonds, so a formally empty shell has one too.", "In our tests against measurement (in arXiv:1505.05245 and arXiv:2007.11150), r²SCAN put the d states of Zn and Cd 1.6 to 3.2 eV too high.", "Energies are from the Fermi level, and states are counted down to −12 eV, or −17 for La 5d, Zn 3d, Ga 4s and Ga 4p. A shell may have gaps between its marks, so its centre is a mean and needn't be a level. Weight in a distant band can pull a mark far out, and the centre too.", "Densities of states are of both spins, and are converged to about 5%, except beside narrow peaks and in dips. Those at the Fermi level are averaged over about 0.1 eV, so beside a steep edge they take in its tail.", "The rest of the states lies in shells that aren't named, such as most elements' outer s, or in no orbital, as between the atoms. Most metals' empty p shells aren't projected on, so their neighbours' counts and shares take in part of that weight.", "The d shell of La is wide enough to take in part of the neighbours' states, so its weight in the filled states and at the Fermi level can be too high.", "The f shell of La is empty in the free atom, so its count is mixed in from other states, and its weight in the filled states and at the Fermi level depends much on the projection."], "structure": {"cell": {"a": 5.336, "b": 7.544, "c": 16.013}, "sites": [["La", "4g", 0, 0.2506, 0], ["La", "8l", 0, 0.2497, 0.3327], ["Zn", "2b", 0, 0.5, 0.5], ["Ga", "2c", 0.5, 0.5, 0], ["Ga", "4i", 0, 0, 0.163], ["Ga", "4j", 0.5, 0, 0.3338]], "relaxed_in": "r²SCAN", "starting_structure": "a calculated one from the Alexandria database"}, "values": {"filled_shells": {"La 5d": {"electrons_per_atom": 2.2, "centre_eV": -1.79, "lower_mark_eV": -5.7, "upper_mark_eV": -0.2}, "La 4f": {"electrons_per_atom": 0.2, "centre_eV": -0.92, "lower_mark_eV": -3.6, "upper_mark_eV": -0.1}, "Zn 3d": {"electrons_per_atom": 9.9, "centre_eV": -7.19, "lower_mark_eV": -7.2, "upper_mark_eV": -7.2}, "Ga 4s": {"electrons_per_atom": 1.2, "centre_eV": -5.8, "lower_mark_eV": -6.5, "upper_mark_eV": -4.2}, "Ga 4p": {"electrons_per_atom": 2.0, "centre_eV": -1.32, "lower_mark_eV": -3.2, "upper_mark_eV": -0.3}}, "states_at_the_fermi_level_per_eV_per_atom": 0.71, "mean_states_per_eV_per_atom_in_ranges_from_the_fermi_level": {"−1.5 to 0 eV": 0.81, "−0.3 to 0 eV": 1.05, "0 to 0.3 eV": 0.46, "0 to 1.5 eV": 1.01}, "shares_at_the_fermi_level_percent": {"La 5d": 60, "Ga 4p": 25, "La 4f": 7, "Ga 4s": 2, "the rest": 7}, "states_at_the_fermi_level_per_eV_per_atom_of_its_element": {"La 5d": 0.85, "La 4f": 0.096, "Zn 3d": 0.01, "Ga 4s": 0.034, "Ga 4p": 0.42}}, "ground_state": {"method": "r²SCAN", "program": "our DFT code", "energy_above_hull_meV_per_atom": 56, "magnetic_order": "none"}, "notes_on_the_results": {"notes": ["Within 1.5 eV of the Fermi level the density of states, per eV and atom and averaged over about 0.1 eV, is highest (2.03) at +1.05 eV. Within 1.5 eV of the Fermi level it is lowest (0.25) at +0.45 eV."]}, "run_times": {"this_property": ["Our DFT code, r²SCAN single point with density of states (12 atoms, 7×7×7 k-mesh, 13×13×13 k-mesh for the density of states): 64 s on 16 vCPUs (AMD EPYC)."]}}